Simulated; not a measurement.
{"material": "amorphous SiO₂", "defect": "Au in place of Si", "method": "These results are calculated by density functional theory, in the hybrid HSE06 unless a key names another functional. The film is modelled by 6 periodic cells, with no surface, which were chosen from 12 for a low energy, a wide gap and few dangling bonds. First the learned potential PET-MAD-S 1.6 quenched them from the melt at about 80 K/ps, with springs to keep hot anions from pairing. r²SCAN then aged each by keeping whichever of over 100 local disturbances lowered it, and r²SCAN+rVV10 relaxed it to zero stress. Plain r²SCAN then relaxed its atoms once more. Each site is a random Si atom of a cell. The film only relaxes about the defect, and isn't melted or annealed with it, so an impurity that was there during growth may be bonded otherwise. Our plane-wave PAW DFT code relaxed each charge at fixed volume and spin, first in r²SCAN (500 eV) from distorted starts and from the neighbouring charges' structures, and then in HSE06 (450 eV) from the best of those, at the k-point (¼, ¼, ¼), with Γ too for the band edges. Spin–orbit coupling and zero-point motion are left out. Charged cells have Kumagai and Oba's correction, and vertical levels that of Gake et al., both in our own code, with the film's dielectric constants from perturbation theory in r²SCAN, at Γ in one to three of its cells.", "known_error": "In our tests, mostly on vacancies, H and main-group guests in oxides and nitrides, a site's thermodynamic level in HSE06 moved by 0.05 eV in VASP at the same structures (root mean square), by 0.2 in a cell four times as large, and by 0.2 with 60% more starts, which moved a mean of six sites by 0.1. Most hardly moved, and a few by 1 eV or more. Those starts moved HSE06's vertical levels by 0.4 eV, and formation energies in both HSE06 and r²SCAN by 0.2, apart from two sites in Si₃N₄. Where we compared them, HSE06's gaps of such cells lay from about 1.5 eV under measured ones (SiO₂ and AlN) to about 1 over (Nb₂O₅), so whether a level near an edge is in a real film's gap isn't settled.", "check_against_measurements": "In HSE06, eleven vertical levels in amorphous oxides were 0.9 eV from measured absorption, photoemission and detrapping energies (root mean square), which misses our bar of 0.6, though an absorption also has the attraction that these leave out. The error in a change was 1.2 eV, against 2.1 for predicting none. HSE06's thermodynamic levels in two silicate glasses failed against redox potentials in melts: under 80% of pairs were in order, and changes were worse than predicting none. A melt compensates each charge and these cells don't, and the errors follow the defect's charge, by about 1 eV for each unit.", "warnings": ["Some of these results are doubtful; see the notes after them."], "definitions": "A level is the Fermi level at which two relaxed charges are equal in energy, whatever barrier lies between them. A vertical level keeps the atoms of its first charge, and has no attraction between electron and hole. Each method's edges are its own highest filled and lowest empty levels of the same cell with nothing added. They can be tail states, and they and the film's own traps can lie on the miscoordinated atoms that a fast quench leaves. U is the level at which a charge gains an electron less that at which it loses one. It is given only at sites where every carrier is on or beside the defect, and the spin on the Au changes in both steps with no bond between anions made or broken, so its mean needn't be the difference of the mean levels. A carrier counts as spread if under about half of it lies in a sphere of 15 atoms' volume. So small a cell can't hold a shallow, hydrogen-like state. A state with no unpaired electron is spin-restricted. Each method has its own state of each charge, which is the lowest that it found, except that one with a spread carrier has to be 0.7 eV lower to count, and one with a carrier trapped elsewhere 0.5 eV. Charges that weren't tried can be lower, as the film itself can trap further carriers. A bond is any contact within 0.45 Å of the covalent radii's sum that no third atom bridges at over 80°. Formation energies have the Fermi level at the method's own valence edge, and exchange atoms with fcc Au and Si. They leave out what the glass itself gained, where undoing the defect shows a gain. If the Au held all the change, its formal valence would be the charge plus 4. An atom's spin or share is that in its Voronoi cell.", "charges_tried": ["0", "−1", "−2"], "charges_left_out_as_too_large_for_the_cell": ["−3"], "site": "2 of 6", "place_angstrom": [10.93, 7.91, 6.2], "bonds_of_the_Si_that_was_there_in_r2scan": "O at 1.61, O at 1.62, O at 1.62, O at 1.63 Å", "the_host_cells_atoms_by_number_of_bonds_in_r2scan": {"O": {"2": 72}, "Si": {"4": 36}}, "structure_before_relaxing_made_from_the_r2scan_host": {"lattice_angstrom": [[11.727, 0.015, -0.007], [0.015, 11.403, 0.171], [-0.007, 0.171, 11.573]], "positions_angstrom": {"O1": [3.82, 2.45, 1.67], "O2": [4.86, 1.62, 11.24], "O3": [5.85, 9.45, 1.54], "O4": [7.17, 10.68, 3.38], "O5": [0.85, 3.22, 7.81], "O6": [8.36, 8.76, 2.03], "O7": [6.43, 3.31, 5.99], "O8": [9.11, 4.17, 11.43], "O9": [11.18, 3.27, 10.03], "O10": [3.22, 9.47, 1.35], "O11": [8.32, 3.77, 4.19], "O12": [1.16, 5.36, 11.24], "O13": [7.91, 1.78, 7.53], "O14": [8.79, 6.46, 0.84], "O15": [11.63, 5.28, 2.88], "O16": [5.78, 6.83, 11.23], "O17": [3.09, 5.37, 9.44], "O18": [7.32, 2.04, 10.7], "O19": [3.64, 5.29, 0.4], "O20": [8.17, 5.28, 6.36], "O21": [9.35, 11.15, 6.89], "O22": [2.46, 0.52, 0.26], "O23": [4.16, 6.84, 4.23], "O24": [1.59, 3.27, 2.78], "O25": [9.71, 1.6, 11.51], "O26": [4.35, 0.02, 2.32], "O27": [10.11, 4.2, 7.78], "O28": [1.82, 3.36, 5.32], "O29": [9.74, 2.1, 5.67], "O30": [3.39, 2.97, 7.4], "O31": [10.5, 1.63, 8.13], "O32": [2.71, 7.66, 7.98], "O33": [7.91, 6.12, 9.99], "O34": [2.26, 5.29, 6.94], "O35": [10.15, 9.5, 11.03], "O36": [11.37, 3.28, 1.02], "O37": [10.45, 6.17, 10.46], "O38": [9.48, 6.71, 3.33], "O39": [6.07, 1.78, 3.05], "O40": [0.41, 8.67, 6.94], "O41": [2.91, 10.07, 10.35], "O42": [8.49, 11.21, 10.05], "O43": [2.39, 10.21, 7.74], "O44": [5.48, 5.63, 2.1], "O45": [10.49, 5.0, 5.21], "O46": [3.56, 0.79, 8.89], "O47": [9.61, 8.83, 5.98], "O48": [8.69, 1.38, 3.32], "O49": [3.83, 4.37, 3.79], "O50": [10.86, 8.05, 1.54], "O51": [5.88, 4.16, 11.47], "O52": [2.65, 8.63, 5.55], "O53": [0.72, 6.24, 8.84], "O54": [0.58, 7.9, 10.9], "O55": [0.8, 9.96, 0.5], "O56": [4.88, 9.89, 8.46], "O57": [7.2, 9.56, 7.13], "O58": [11.51, 7.32, 4.8], "O59": [6.25, 5.4, 4.52], "O60": [7.83, 11.16, 0.94], "O61": [7.63, 8.71, 10.56], "O62": [7.03, 0.81, 5.27], "O63": [10.34, 6.71, 7.13], "O64": [10.8, 2.86, 3.47], "O65": [5.33, 1.24, 7.14], "O66": [3.54, 1.84, 4.09], "O67": [5.32, 2.93, 9.14], "O68": [4.46, 9.29, 3.81], "O69": [5.12, 8.33, 6.26], "O70": [9.31, 9.15, 8.58], "O71": [6.15, 7.63, 8.66], "O72": [2.7, 3.19, 10.94], "Si73": [8.33, 0.85, 11.11], "Si74": [0.28, 6.41, 10.38], "Si75": [0.06, 3.68, 2.53], "Si76": [5.88, 2.74, 10.65], "Si77": [4.47, 9.85, 2.3], "Si78": [10.8, 6.07, 4.03], "Si79": [5.82, 8.86, 7.63], "Si80": [11.47, 8.79, 0.22], "Si81": [9.37, 1.3, 7.03], "Si82": [6.67, 1.8, 6.49], "Si83": [3.46, 10.57, 8.91], "Si84": [10.33, 3.1, 11.4], "Si85": [8.88, 9.63, 10.06], "Si86": [6.84, 7.34, 10.1], "Si87": [11.11, 3.1, 8.43], "Si88": [3.4, 1.83, 0.23], "Si89": [8.82, 9.66, 7.13], "Si90": [2.02, 8.8, 7.04], "Si91": [7.33, 9.98, 1.93], "Si92": [4.92, 5.55, 3.63], "Si93": [2.36, 10.31, 0.25], "Si94": [4.12, 8.26, 4.99], "Si95": [4.49, 1.52, 2.82], "Si96": [7.23, 0.81, 3.68], "Si97": [7.3, 4.45, 5.26], "Si98": [9.41, 2.56, 4.17], "Si99": [9.04, 5.75, 11.09], "Si100": [2.69, 3.24, 3.97], "Si101": [2.24, 6.15, 8.3], "Si102": [2.64, 4.81, 10.9], "Si103": [4.38, 2.0, 8.19], "Si104": [9.36, 7.51, 1.93], "Si105": [5.25, 5.38, 0.51], "Si106": [9.77, 5.28, 6.65], "Si107": [2.07, 3.68, 6.87], "Au108": [10.93, 7.91, 6.2]}}, "gap_in_hse06_ev": 7.51, "gap_in_r2scan_ev": 6.36, "levels": [{"charges": "0/−1", "above_valence_edge_in_hse06_ev": 2.37, "below_conduction_edge_in_hse06_ev": 5.14, "above_valence_edge_in_r2scan_ev": 1.77, "notes_on_hse06": ["Here the spin changes on the atoms beside the Au, and hardly on the Au itself."]}, {"charges": "−1/−2", "above_valence_edge_in_hse06_ev": 5.87, "below_conduction_edge_in_hse06_ev": 1.64, "above_valence_edge_in_r2scan_ev": 4.94}], "vertical_levels": [{"from_charge": "0", "to_charge": "−1", "above_valence_edge_in_hse06_ev": 4.91, "below_conduction_edge_in_hse06_ev": 2.61}, {"from_charge": "−1", "to_charge": "0", "above_valence_edge_in_hse06_ev": 1.42, "below_conduction_edge_in_hse06_ev": 6.09}, {"from_charge": "−1", "to_charge": "−2", "above_valence_edge_in_hse06_ev": 7.9, "below_conduction_edge_in_hse06_ev": -0.39, "notes_on_hse06": ["Here it lies within the conduction band."]}, {"from_charge": "−2", "to_charge": "−1", "above_valence_edge_in_hse06_ev": 3.93, "below_conduction_edge_in_hse06_ev": 3.58}], "states_in_hse06": [{"charge": "0", "unpaired_electrons": 1, "carriers": "on or beside the defect", "lowest_of_the_charges_tried_at_fermi_levels": "below 2.37 eV", "formation_energy_in_r2scan_ev": 12.14, "bonds_of_the_added_Au": "O at 1.93, O at 2.00, O at 2.02, O at 2.03 Å", "atoms_with_most_spin": [{"atom": "O47", "spin": 0.81, "from_the_added_atom_angstrom": 2.7, "bonds": "Si at 1.64 Å"}, {"atom": "O63", "spin": 0.16, "from_the_added_atom_angstrom": 2.0, "bonds": "Si at 1.62, Au at 2.03 Å"}], "other_minima": [{"uncorrected_energy_over_this_in_hse06_ev": 0.06, "unpaired_electrons": 1}, {"uncorrected_energy_over_this_in_hse06_ev": 0.8, "unpaired_electrons": 3}], "unpaired_electrons_tried_in_either_method": [1, 3], "starts": {"HSE06": 7, "r²SCAN": 15}, "largest_force_ev_per_angstrom": 0.038, "relaxed_positions_of_atoms_that_moved_over_0.15_angstrom": {"O3": [5.79, 9.54, 1.43], "O7": [6.66, 3.12, 6.04], "O9": [11.08, 3.23, 9.87], "O11": [8.66, 3.72, 4.37], "O13": [8.14, 1.48, 7.46], "O15": [11.32, 5.07, 2.67], "O21": [9.56, 10.8, 6.8], "O23": [4.42, 6.69, 4.5], "O26": [4.21, -0.07, 2.53], "O27": [10.17, 4.03, 7.5], "O29": [9.92, 1.7, 5.51], "O30": [3.48, 2.9, 7.25], "O31": [10.7, 1.48, 7.96], "O34": [2.4, 5.28, 7.02], "O36": [11.44, 3.09, 0.87], "O38": [9.58, 6.9, 3.33], "O39": [5.97, 1.7, 3.15], "O40": [0.53, 8.76, 6.88], "O45": [10.59, 5.54, 5.32], "O47": [8.96, 8.27, 6.13], "O52": [2.81, 8.62, 5.56], "O57": [7.18, 9.77, 7.42], "O58": [12.19, 7.14, 4.2], "O59": [6.37, 5.06, 4.39], "O62": [7.05, 0.63, 5.28], "O63": [10.14, 6.73, 7.53], "O64": [10.87, 2.61, 3.35], "O65": [5.49, 1.18, 7.27], "O68": [4.56, 9.04, 3.69], "O69": [5.27, 8.46, 6.29], "Si75": [0.02, 3.52, 2.39], "Si78": [10.96, 6.18, 3.76], "Si81": [9.58, 0.98, 6.91], "Si82": [6.83, 1.6, 6.53], "Si87": [11.16, 2.99, 8.28], "Si89": [8.77, 9.47, 7.24], "Si94": [4.28, 8.2, 5.03], "Si95": [4.39, 1.45, 2.91], "Si97": [7.44, 4.3, 5.28], "Si98": [9.5, 2.36, 4.12], "Si106": [9.68, 5.37, 6.77], "Au108": [11.47, 7.19, 6.07]}}, {"charge": "−1", "unpaired_electrons": 0, "carriers": "on or beside the defect", "lowest_of_the_charges_tried_at_fermi_levels": "above 2.37 eV and below 5.87 eV", "formation_energy_in_r2scan_ev": 13.91, "correction_included_in_hse06_ev": 0.28, "bonds_of_the_added_Au": "O at 1.94, O at 1.95, O at 1.96, O at 2.01 Å", "other_minima": [{"uncorrected_energy_over_this_in_hse06_ev": 0.87, "unpaired_electrons": 2}, {"uncorrected_energy_over_this_in_hse06_ev": 1.02, "unpaired_electrons": 0}], "unpaired_electrons_tried_in_either_method": [0, 2], "starts": {"HSE06": 3, "r²SCAN": 20}, "largest_force_ev_per_angstrom": 0.037, "relaxed_positions_of_atoms_that_moved_over_0.15_angstrom": {"O3": [6.0, 9.57, 1.35], "O5": [0.55, 3.2, 7.69], "O7": [6.1, 3.14, 5.53], "O8": [9.2, 4.21, 11.6], "O9": [11.17, 3.52, 10.03], "O10": [3.37, 9.42, 1.24], "O11": [8.23, 3.64, 4.0], "O13": [7.51, 1.98, 7.39], "O14": [8.87, 6.43, 1.05], "O15": [11.67, 5.05, 2.92], "O17": [2.95, 5.55, 9.31], "O19": [3.62, 5.36, 0.24], "O20": [7.95, 4.76, 6.35], "O21": [9.18, 11.4, 7.44], "O23": [4.11, 6.73, 4.39], "O24": [1.58, 3.01, 2.91], "O26": [4.3, -0.14, 2.46], "O27": [10.11, 4.72, 7.84], "O28": [1.92, 3.15, 5.43], "O29": [9.57, 2.14, 5.75], "O30": [3.12, 2.97, 7.79], "O31": [9.95, 2.15, 8.33], "O32": [2.42, 7.72, 7.58], "O33": [7.93, 6.08, 10.17], "O34": [2.08, 5.22, 6.91], "O36": [11.5, 3.13, 1.03], "O37": [10.43, 6.3, 10.58], "O38": [9.82, 6.8, 3.45], "O39": [6.1, 1.61, 2.94], "O40": [0.6, 9.33, 6.08], "O44": [5.3, 5.64, 2.07], "O45": [10.33, 4.82, 5.18], "O46": [3.64, 0.69, 9.01], "O47": [9.47, 9.42, 5.97], "O48": [8.68, 1.19, 3.47], "O52": [3.06, 9.01, 5.42], "O53": [0.56, 6.37, 8.77], "O56": [4.79, 9.73, 8.46], "O57": [7.16, 9.72, 7.38], "O58": [12.06, 6.74, 5.02], "O59": [6.25, 5.37, 4.36], "O60": [8.04, 11.23, 1.07], "O62": [6.8, 0.62, 5.27], "O63": [9.34, 6.91, 6.37], "O64": [10.75, 2.66, 3.46], "O65": [4.99, 1.31, 7.0], "O68": [4.85, 8.94, 3.57], "O69": [5.37, 8.23, 6.23], "Si75": [0.08, 3.47, 2.58], "Si77": [4.63, 9.75, 2.21], "Si78": [11.01, 5.89, 4.14], "Si81": [9.05, 1.55, 7.16], "Si82": [6.35, 1.76, 6.31], "Si87": [10.89, 3.44, 8.44], "Si89": [8.77, 9.87, 7.31], "Si90": [2.04, 9.06, 6.68], "Si94": [4.37, 8.23, 4.94], "Si96": [7.19, 0.65, 3.7], "Si97": [7.16, 4.26, 5.05], "Si99": [9.08, 5.78, 11.25], "Si100": [2.73, 3.1, 4.05], "Si101": [2.04, 6.26, 8.12], "Si102": [2.61, 4.88, 10.76], "Si104": [9.54, 7.52, 2.04], "Si106": [9.47, 5.33, 6.48], "Si107": [1.92, 3.62, 6.95], "Au108": [10.85, 8.07, 5.92]}}, {"charge": "−2", "unpaired_electrons": 1, "carriers": "on or beside the defect", "lowest_of_the_charges_tried_at_fermi_levels": "above 5.87 eV", "formation_energy_in_r2scan_ev": 18.86, "correction_included_in_hse06_ev": 1.44, "bonds_of_the_added_Au": "O at 1.99, O at 2.06, O at 2.15 Å", "atoms_with_most_spin": [{"atom": "Au108", "spin": 0.58}, {"atom": "O63", "spin": 0.24, "from_the_added_atom_angstrom": 2.1, "bonds": "Si at 1.57, Au at 2.15 Å"}], "other_minima": [{"uncorrected_energy_over_this_in_hse06_ev": 0.06, "unpaired_electrons": 1}], "unpaired_electrons_tried_in_either_method": [1], "starts": {"HSE06": 2, "r²SCAN": 18}, "largest_force_ev_per_angstrom": 0.02, "relaxed_positions_of_atoms_that_moved_over_0.15_angstrom": {"O3": [5.75, 9.58, 1.41], "O6": [8.2, 8.69, 1.98], "O13": [8.02, 1.66, 7.47], "O15": [11.39, 5.15, 2.7], "O21": [9.4, 10.99, 6.81], "O23": [4.31, 6.78, 4.42], "O26": [4.2, -0.01, 2.48], "O27": [10.17, 4.1, 7.58], "O29": [9.81, 1.91, 5.57], "O31": [10.6, 1.54, 8.0], "O32": [2.95, 7.66, 7.97], "O35": [10.17, 9.57, 10.87], "O36": [11.43, 3.13, 0.92], "O40": [0.63, 8.53, 7.12], "O41": [2.77, 10.14, 10.37], "O45": [10.56, 5.19, 5.2], "O47": [8.66, 8.65, 5.77], "O50": [10.73, 8.18, 1.47], "O52": [2.8, 8.73, 5.55], "O56": [4.82, 9.85, 8.7], "O57": [7.02, 9.91, 7.42], "O58": [12.0, 7.28, 4.26], "O59": [6.3, 5.19, 4.42], "O63": [10.07, 6.71, 7.42], "O64": [10.81, 2.67, 3.35], "O68": [4.56, 9.14, 3.71], "O69": [5.22, 8.45, 6.3], "O70": [9.14, 9.11, 8.52], "Si78": [10.96, 6.18, 3.94], "Si79": [5.78, 8.95, 7.74], "Si81": [9.46, 1.14, 6.94], "Si89": [8.58, 9.59, 7.04], "Si98": [9.43, 2.42, 4.1], "Au108": [10.67, 8.29, 6.09]}}], "notes_on_the_results": {"warnings": ["HSE06 often shares a hole between two O in silica, as at five of our six sites of Al there, where spin resonance finds it on one."]}}